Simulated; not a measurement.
{"formula": "MgRh2In2", "space_group": "Imma", "property": "orbital make-up of the electronic states", "method": {"name": "r²SCAN, with Löwdin's projections of the states", "program": "our DFT code", "known_error": "In our tests on 61 crystals, our DFT code and VASP agreed within 0.05 eV on a centre and 1 point on a share nine times in ten, but another choice of orbitals often changes a share by 10 to 60% of itself, and typically moves a centre by 0.1 eV, or by 0.3 for an early metal's d and 0.7 for a metal's p."}, "notes": ["Our DFT code projects the states on free atoms' orbitals, made orthogonal by Löwdin's method, and our own script averages over energy, so counts and shares are approximate.", "A shell's centre is the mean energy of the middle 80% of its filled states, over all its element's atoms, and its marks are the means around their 10% and 90% points. Its count includes its share of the bonds, so a formally empty shell has one too.", "Energies are from the Fermi level, and states are counted down to −12 eV, or −17 for In 5s and In 5p. A shell may have gaps between its marks, so its centre is a mean and needn't be a level. Weight in a distant band can pull a mark far out, and the centre too.", "Densities of states are of both spins, and are converged to about 5%, except beside narrow peaks and in dips. Those at the Fermi level are averaged over about 0.1 eV, so beside a steep edge they take in its tail.", "The rest of the states lies in shells that aren't named, such as most elements' outer s, or in no orbital, as between the atoms. Most metals' empty p shells aren't projected on, so their neighbours' counts and shares take in part of that weight.", "These states are calculated without spin–orbit coupling, which would split In 5p."], "structure": {"cell": {"a": 4.529, "b": 6.072, "c": 13.656}, "sites": [["Mg", "4e", 0, 0.25, 0.1728], ["Rh", "8h", 0, 0.0022, 0.663], ["In", "4e", 0, 0.25, 0.4974], ["In", "4e", 0, 0.25, 0.835]], "relaxed_in": "r²SCAN", "starting_structure": "a calculated one from the Alexandria database"}, "values": {"filled_shells": {"Rh 4d": {"electrons_per_atom": 8.6, "centre_eV": -2.25, "lower_mark_eV": -3.9, "upper_mark_eV": -1.0}, "In 5s": {"electrons_per_atom": 1.1, "centre_eV": -6.06, "lower_mark_eV": -8.3, "upper_mark_eV": -2.7}, "In 5p": {"electrons_per_atom": 2.1, "centre_eV": -3.28, "lower_mark_eV": -6.7, "upper_mark_eV": -0.8}}, "states_at_the_fermi_level_per_eV_per_atom": 0.28, "mean_states_per_eV_per_atom_in_ranges_from_the_fermi_level": {"−1.5 to 0 eV": 0.79, "−0.3 to 0 eV": 0.3, "0 to 0.3 eV": 0.26, "0 to 1.5 eV": 0.37}, "shares_at_the_fermi_level_percent": {"Rh 4d": 44, "In 5p": 37, "In 5s": 5, "the rest": 13}, "states_at_the_fermi_level_per_eV_per_atom_of_its_element": {"Rh 4d": 0.31, "In 5s": 0.037, "In 5p": 0.26}}, "ground_state": {"method": "r²SCAN", "program": "our DFT code", "energy_above_hull_meV_per_atom": 11, "magnetic_order": "none"}, "notes_on_the_results": {"notes": ["Within 1.5 eV of the Fermi level the density of states, per eV and atom and averaged over about 0.1 eV, is highest (1.65) at −1.20 eV. Within 1.5 eV of the Fermi level it is lowest (0.26) at +0.20 eV."]}, "run_times": {"this_property": ["Our DFT code, r²SCAN single point with density of states (10 atoms, 8×8×8 k-mesh, 15×15×15 k-mesh for the density of states): 47 s on 16 vCPUs (AMD EPYC)."]}}